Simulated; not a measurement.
{"formula": "Y4ZnTe3", "space_group": "Cmmm", "property": "phonon-limited electrical resistivity", "method": {"name": "Harmonic phonons and their coupling to the electrons by linear response in PBEsol, with spin–orbit coupling, and then the Boltzmann equation, whose result our own script scales to the converged plasma energy", "program": "dft", "known_error": "In our tests on 16 heavy metals it gave 0.6 to 1.3 times the measured resistivities, and typically 0.85 times."}, "notes": ["The mesh of phonons stands for a supercell 12 Å wide. The electrons' smearing of 0.4 eV, with which the phonons were calculated, can hide a weak charge-density wave. For the sums over the Fermi surface, the phonons and their coupling were interpolated onto a much denser mesh.", "The resistivity that is given without an axis is the inverse of the conductivity's mean over directions, the mean free path is a mean too, and the plasma energy a root mean square.", "In our tests on 19 superconductors, which were without spin–orbit coupling, λ in PBEsol missed the value inferred from experiment by a factor of 1.4 on average.", "It's in PBEsol since we don't run r²SCAN's linear response with spin–orbit coupling."], "caution": "Some of these results are doubtful; see the notes after them.", "values": {"resistivity_300K_microohm_cm": 43, "resistivity_by_axis_300K_microohm_cm": {"a": 35, "b": 44, "c": 56}, "resistivity_rise_300K_percent_per_K": 0.35, "resistivity_77K_microohm_cm": 8.0, "resistivity_of_8nm_wire_along_best_of_three_axes_300K_microohm_cm": 57, "current_weighted_mean_free_path_300K_nm": 8.7, "drude_lifetime_300K_fs": 18, "electronic_thermal_conductivity_by_wiedemann_franz_300K_W_per_m_K": 17, "plasma_energy_eV": 2.5, "plasma_energy_by_axis_eV": {"a": 2.8, "b": 2.4, "c": 2.2}, "root_mean_square_fermi_speed_1e6_m_per_s": 0.42, "states_of_both_spins_at_fermi_level_per_eV_per_atom": 0.38, "electron_phonon_coupling_lambda": 0.22, "transport_electron_phonon_coupling": 0.23, "phonon_energy_below_which_half_of_the_transport_coupling_lies_meV": 14, "phonon_energy_below_which_half_of_the_resistivity_at_77K_lies_meV": 11}, "structure": {"cell": {"a": 8.854, "b": 12.197, "c": 4.176}, "sites": [["Y", "4g", 0.2705, 0, 0], ["Y", "4j", 0, 0.2645, 0.5], ["Zn", "2c", 0.5, 0, 0.5], ["Te", "2d", 0, 0, 0.5], ["Te", "4e", 0.25, 0.25, 0]], "relaxed_in": "r²SCAN+rVV10", "starting_structure": "a calculated one from the Alexandria database"}, "ground_state": {"method": "r²SCAN+rVV10", "program": "dft", "energy_above_hull_meV_per_atom": 27, "magnetic_order": "none"}, "notes_on_the_results": {"notes": ["The values aren't for the structure given, but for the one to which it relaxes again in PBEsol without dispersion forces or spin–orbit coupling, where its volume is 3.3% smaller.", "In μΩ cm, the resistivity is 1207 times the transport coupling, λ_tr, over the square of the plasma energy in eV, times 0.97 for how fully 300 K excites the phonons, and times 0.99 for the rest: the current favours the states that scatter least, and the bands change within kT of the Fermi level. The rise with temperature and the value at 77 K are by Ziman's formula, which at 77 K lay 10 to 80% above the full Boltzmann equation in our tests.", "The wire is a square one along a, the best of three directions at right angles, whose walls scatter every electron diffusely. Wires in other directions may differ: in our two tests on cubic metals, they gave up to 7% more in NiAl, and about twice as much in ReO₃.", "The mean free path isn't scaled to the converged plasma energy, and its convergence with the mesh for the Fermi surface wasn't checked. With an eighth of the points on the mesh for the Fermi surface, the resistivity comes out within 1%, and the wire's differs by 1%. The full mesh's density of states is within 3% of the converged one. The phonons' own mesh wasn't refined. The phonons were calculated directly at none of the wavevectors that would double the primitive cell, so an instability there could be missed."]}, "run_times": {"this_property": ["PBEsol single point, 2 runs (8 atoms): 9 s (54 k-points) and 20 s (384 k-points) on 4 vCPUs (Intel Xeon).", "PBEsol relaxation (8 atoms, 168 k-points, 5 steps): 21 s on 4 vCPUs (Intel Xeon).", "PBEsol+SOC DFPT electron–phonon coupling with its ground state, Boltzmann resistivity and Eliashberg equations (8 atoms, 243 k-points, 9-point q-mesh, 4,608-point fine k- and q-mesh): 62 min on 60 vCPUs (Intel Xeon).", "Together these used 62 vCPU-hours."]}}